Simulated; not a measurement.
{"formula": "K2MgPu3O12", "space_group": "P-1", "property": "effective masses", "method": {"name": "r²SCAN without spin–orbit coupling or phonons, as the bare bands' conductivity masses, averaged over each edge's carriers at 300 K", "program": "The DFT code and BoltzTraP2 26.3.1"}, "notes": ["A carrier's mass is the harmonic mean over directions.", "The distance to the next band is the least at one k-point, among the states within 0.1 eV of the edge.", "A density-of-states mass is that of one band with both spins which would hold as many carriers.", "The moments are held in their order, which a real crystal may have lost at 300 K. Another order, even of nearly the same energy, can halve or double a heavy mass.", "Values are capped at 50 mₑ. A heavier mass is only rough, and the interpolation's noise can make it far too light.", "In reality an actinide's 5f bands are much changed by spin–orbit coupling and by correlation, which are left out, so the figures for any edge that is made of them are only a rough guide.", "Coordinates of k are in the reciprocal axes of the conventional cell.", "The remaining notes are on the crystal's structure and ground state.", "A partly filled 5f shell has several states in r²SCAN, and a calculation can end in one that is up to 0.1 eV per atom above the lowest, with another gap and another ranking of the magnetic orders. An order of the 5f electrons can distort a crystal far more here than it really does: in our tests it strained a cubic one by 3.5%.", "r²SCAN puts the filled 5f levels of plutonium too high and the empty ones too low, so the real gap may be much wider than r²SCAN's, as it was by 1.5 to 2 eV in our tests of three dioxides.", "With spin–orbit coupling a gap in r²SCAN is usually too narrow, so it needn't be nearer the real one than the gap without.", "r²SCAN can choose the wrong magnetic order, or give one to a crystal that really has none."], "caution": "Some of these results are doubtful; see the notes after them.", "values": {"electron_mass_mₑ": 7.0, "electron_masses_by_direction_mₑ": {"at 13° from [01−1]": 2.9, "at 17° from [1−10]": 12, "along [111]": "over 50"}, "electron_density_of_states_mass_mₑ": 6.9, "effective_density_of_conduction_states_at_300_K_per_cm3": 4.6e+20, "conduction_bottom_at": "zone-boundary point k = (0.5, 0, 0)", "distance_to_the_next_conduction_band_of_its_spin_eV": 0.11, "distance_to_the_conduction_bottom_of_the_other_spin_eV": 0.06, "hole_mass_mₑ": 29, "hole_masses_by_direction_mₑ": {"at 2° from [10−1]": 11, "at 26° from the normal to the ac plane": "over 50", "at 5° from [111]": "over 50"}, "hole_density_of_states_mass_mₑ": 13, "effective_density_of_valence_states_at_300_K_per_cm3": 1.1e+21, "valence_top_at": "near k = (0.26, 0.44, 0.7)", "distance_to_the_next_valence_band_of_its_spin_eV": 0.6, "distance_to_the_valence_top_of_the_other_spin_eV": 0.72}, "structure": {"cell": {"a": 7.266, "b": 7.371, "c": 7.44, "alpha": 64.36, "beta": 64.6, "gamma": 65.01}, "sites": [["K", "2i", 0.4971, 0.3321, 0.3096], ["Mg", "1a", 0, 0, 0], ["Pu", "1b", 0, 0, 0.5], ["Pu", "1c", 0, 0.5, 0], ["Pu", "1d", 0.5, 0, 0], ["O", "2i", 0.0491, 0.0632, 0.6861], ["O", "2i", 0.0696, 0.6632, 0.7011], ["O", "2i", 0.0735, 0.6826, 0.0497], ["O", "2i", 0.3023, 0.939, 0.3512], ["O", "2i", 0.318, 0.9526, 0.9234], ["O", "2i", 0.3362, 0.3148, 0.9402]], "relaxed_in": "r²SCAN", "starting_structure": "a calculated one from the Alexandria database"}, "ground_state": {"method": "r²SCAN", "program": "dft", "energy_above_hull_meV_per_atom": 69, "magnetic_order": "ferrimagnetic"}, "notes_on_the_results": {"notes": ["Electrons, whose edge lies at the zone-boundary point k = (0.5, 0, 0): 2.92 mₑ at 13° from [01−1], 11.7 at 17° from [1−10] and 500 along [111], with a harmonic mean of 6.98. Their density-of-states mass, that of one band with both spins which would hold as many carriers as all their valleys do, is 6.93 mₑ. At the edge's own wavevector, the next band of its spin lies 0.32 eV higher. Among the states within 0.1 eV of the edge, that vertical distance falls to about 0.11 eV. The other spin's edge lies about 0.06 eV higher.", "Holes, whose edge lies at a point near k = (0.26, 0.44, 0.7): 11.3 mₑ at 2° from [10−1], 97 at 26° from the normal to the ac plane and 260 at 5° from [111], with a harmonic mean of 29.3. Their density-of-states mass, that of one band with both spins which would hold as many carriers as all their valleys do, is 12.6 mₑ. At the edge's own wavevector, the next band of its spin lies 0.67 eV lower. Among the states within 0.1 eV of the edge, that vertical distance falls to about 0.60 eV. The other spin's edge lies about 0.72 eV lower.", "HSE06 puts the conduction bottom at zone-boundary point k = (0.5, 0.5, 0.5), so the electrons' masses may differ from these.", "HSE06 puts the valence top at zone-boundary point k = (0.5, 0.5, 0.5), so the holes' masses may differ from these.", "The gap of these bands, 0.92 eV, is well under HSE06's, 2.51, so their edges may be other states than the real ones, or have other shapes.", "The remaining notes are on the crystal's structure and ground state.", "The crystal's relaxation began in space group R-3m with 18 atoms in the primitive cell, and didn't keep that symmetry.", "The ground state's moments on plutonium are the spins alone, without the orbital moments that spin–orbit coupling brings. The real moments on plutonium, and their order, may be quite different, or they may vanish.", "Against the structure on which the magnetic orders were first compared, the lowest one's relaxation strains the crystal by up to 1.6% and shifts atoms by up to 0.80 Å."], "on_the_method": {"known_error": "We have no test on magnets or on bands as narrow as its electrons' and holes', whose masses depend strongly on the functional, and whose real carriers often hop as small polarons."}}, "run_times": {"this_property": ["r²SCAN single point with band energies, 5 runs (18 atoms, 5×5×5 k-mesh, spin-polarised): from 2.3 min (bands at 1 k-point) to 6.3 min (bands at 320 k-points) on 16 vCPUs (Intel Xeon), summing to 21 min.", "BoltzTraP2, band interpolation and Boltzmann transport (18 atoms, 9 bands, 367 irreducible k-points): 5 s on 4 vCPUs (AMD EPYC).", "Together these used 5.6 vCPU-hours."]}}